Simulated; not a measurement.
{"formula": "HoRh6Ge4", "space_group": "P-6m2", "property": "relaxed structure and formation energy", "method": {"name": "r²SCAN", "program": "our DFT code", "known_error": "On compounds of trivalent lanthanides with 4f in the core in our tests, it missed measured volumes by 1.5% and five formation enthalpies by 0.1 eV per atom on average. Its competing phases and elements may have used one too. Put on one zero, their energies agreed within 0.13 meV per atom in nine of ten, but about one magnetic run in fifty ended in another state."}, "notes": ["A learned potential took the relaxation's first steps, and DFT finished it. No distortion of lower symmetry was looked for, except any that an order of spins or orbitals brings, so the crystal may be unstable against one.", "The hull is built from a list of measured and predicted phases of these elements, in the same method. Most of those were relaxed by a learned potential and then loosely by DFT, which in a few left the potential's cell as it was.", "The states at the Fermi level are averaged over about 0.1 eV.", "A label such as Rh1 counts that element's sites, in the structure's order.", "The formation energy is relative to hcp Ho (taken without spin, though weak 5d moments would lower it by about 20 meV per atom), fcc Rh and diamond Ge.", "Our list of phases has no other structure of this formula, so none was compared.", "Ho is calculated as trivalent, with its 4f electrons held in the core, so their moment and levels are left out. Its PAW file is pslibrary's, regenerated with an added f projector that was set by agreement with VASP.", "Holding 4f in the core leaves false steps in formation energy from one lanthanide to the next. The energy above the hull mostly cancels these steps. A frozen 4f shell overstates the lanthanides' contraction. In our r²SCAN tests against measured cells, insulators' volumes were typically 2% too large with Pr or Nd and 1 to 2% too small with Dy to Tm, against 0.5% too large with Y, La or Lu."], "structure": {"cell": {"a": 7.151, "c": 3.801}, "sites": [["Ho", "1a", 0, 0, 0], ["Rh", "3j", 0.5333, 0.4667, 0], ["Rh", "3k", 0.1983, 0.8017, 0.5], ["Ge", "1c", "1/3", "2/3", 0], ["Ge", "3k", 0.8035, 0.1965, 0.5]], "relaxed_in": "r²SCAN", "before_relaxation": {"source": "a calculated one from the Materials Project", "space_group": "P-6m2", "cell": {"a": 7.153, "c": 3.809}, "sites": [["Ho", "1a", 0, 0, 0], ["Rh", "3j", 0.5333, 0.4667, 0], ["Rh", "3k", 0.1984, 0.8016, 0.5], ["Ge", "1c", "1/3", "2/3", 0], ["Ge", "3k", 0.8034, 0.1966, 0.5]]}}, "values": {"formation_energy_eV_per_atom": -0.782, "energy_above_hull_meV_per_atom": 0, "band_gap_eV": 0.0, "states_at_fermi_level_per_eV_per_atom": 0.35, "unenhanced_sommerfeld_coefficient_mJ_per_K2_per_mol_of_atoms": 0.81, "density_g_per_cm3": 10.58, "volume_Å3_per_atom": 15.3, "magnetic_order_without_4f_moments": "none", "dimensions_of_bonding": 3, "is_polar": false, "nearest_neighbours_Å": {"Rh–Ge": 2.45, "Ho–Ge": 3.09}, "neighbours": {"Ho": "6 Ge at 3.09 Å and 6 Rh at 3.11 Å", "Rh1": "5 Ge (1 at 2.48 and 4 at 2.53 Å) and 6 Rh (2 at 2.86 and 4 at 2.90 Å)", "Rh2": "4 Ge (2 at 2.45 and 2 at 2.53 Å), 6 Rh at 2.90 Å and 2 Ho at 3.11 Å", "Ge1": "9 Rh (3 at 2.48 and 6 at 2.53 Å) [tricapped trigonal prism]", "Ge2": "6 Rh (2 at 2.45 and 4 at 2.53 Å), 2 Ge at 2.94 Å and 2 Ho at 3.09 Å"}, "shortest_distances_of_other_pairs_Å": {"Ho–Ho": 3.8}, "lowest_mixture_of_other_formulas": [{"formula": "Ho2Rh12Ge7", "space_group": "P-6", "share_of_atoms": 0.742, "formation_energy_eV_per_atom": -0.755, "structure_is_from": "Alexandria"}, {"formula": "RhGe", "space_group": "Pnma", "share_of_atoms": 0.172, "formation_energy_eV_per_atom": -0.558, "structure_is_from": "the Materials Project"}, {"formula": "Ho4Rh7Ge6", "space_group": "Im-3m", "share_of_atoms": 0.086, "formation_energy_eV_per_atom": -1.029, "structure_is_by_analogy": true}], "energy_above_that_mixture_meV_per_atom": -37}, "measured": ["The measured direction of the moments is along c, at 2 K, by magnetisation, on a single crystal (Zhang et al., arXiv:2510.27585, 2025). The calculation holds the 4f electrons of Ho in the core, and so leaves out their moments."], "notes_on_the_results": {"notes": ["The relaxed crystal is itself among the listed phases, one from the Materials Project, and the Materials Project or the COD lists a sample in its space group.", "No lower state came from starting with parallel spins."]}, "run_times": {"relaxation_and_ground_state": ["The learned potential PET-OMat, first guess at the structure, which DFT may not use (11 atoms): 7 s on 4 vCPUs (Intel Xeon).", "Our DFT code, r²SCAN single point, 5 runs (11 atoms): from 12 s (225 k-points, light settings) to 28 s (637 k-points) on 4 vCPUs (AMD EPYC), summing to 97 s.", "Our DFT code, r²SCAN relaxation (11 atoms, 270 k-points, 5 steps): 10 s on 16 vCPUs (AMD EPYC).", "Our DFT code, r²SCAN single point with band energies (11 atoms, 360 k-points, bands at 128 k-points): 20 s on 16 vCPUs (AMD EPYC).", "Together these used 15 vCPU-minutes."]}}